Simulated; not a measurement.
{"formula": "Mg5CdO6", "space_group": "C2/m", "property": "infrared spectrum", "method": {"name": "r²SCAN, from the harmonic vibrations at Γ and the Born charges", "program": "dft", "known_error": "In our tests of r²SCAN on 200 measured infrared and Raman lines of 41 crystals, half of the frequencies were within 1.6% and nine in ten within 7%, soft ones worst, but no intensity was compared with a measurement."}, "notes": ["By symmetry, the optical modes are 7Ag + 8Bg, seen in Raman spectra alone; and 7Au + 11Bu, seen in infrared spectra alone.", "Only a few kinds of bond are examined in naming a mode's motion, so it may also stretch others.", "The lines are at their harmonic, transverse frequencies. Stability away from Γ wasn't calculated. Intensities are areas, averaged over directions and for a mole of the formula as it's written. A relative one has the largest as 100, and is null where symmetry forbids the line. Brackets give the direction of the field that is absorbed. Only the main shares of the kinetic energy are given.", "The remaining notes are on the crystal's structure and ground state.", "The gap in r²SCAN is typically 20 to 30% too narrow, by our tests."], "structure": {"cell": {"a": 5.284, "b": 9.145, "c": 5.275, "beta": 109.63}, "sites": [["Mg", "2a", 0, 0, 0], ["Mg", "4g", 0, 0.3331, 0], ["Mg", "4h", 0, 0.1675, 0.5], ["Cd", "2d", 0, 0.5, 0.5], ["O", "4i", 0.2371, 0, 0.7657], ["O", "8j", 0.2373, 0.1761, 0.2434]], "relaxed_in": "r²SCAN", "starting_structure": "a calculated one from the Alexandria database"}, "values": {"infrared_active_lines": 18, "strongest_line_cm-1": 317, "its_intensity_km_per_mol": 1455, "total_intensity_km_per_mol": 7337, "highest_polar_longitudinal_frequency_cm-1": 684, "lines": [{"frequency_cm-1": 165, "symmetry": "Bu (⊥ b)", "relative_intensity": 6, "raman_active": false, "kinetic_energy": "Cd 57%, Mg 22%, O 21%"}, {"frequency_cm-1": 183, "symmetry": "Bu (⊥ b)", "relative_intensity": 4, "raman_active": false, "kinetic_energy": "Cd 61%, Mg 24%, O 16%"}, {"frequency_cm-1": 186, "symmetry": "Au (∥ b)", "relative_intensity": 2, "raman_active": false, "kinetic_energy": "Cd 56%, Mg 31%"}, {"frequency_cm-1": 238, "symmetry": "Bu (⊥ b)", "relative_intensity": 13, "raman_active": false, "kinetic_energy": "Mg 92%"}, {"frequency_cm-1": 257, "symmetry": "Bg", "relative_intensity": null, "raman_active": true, "kinetic_energy": "Mg 98%"}, {"frequency_cm-1": 275, "symmetry": "Au (∥ b)", "relative_intensity": 8, "raman_active": false, "kinetic_energy": "Mg 78%, O 17%"}, {"frequency_cm-1": 278, "symmetry": "Bg", "relative_intensity": null, "raman_active": true, "kinetic_energy": "Mg 91%"}, {"frequency_cm-1": 298, "symmetry": "Bu (⊥ b)", "relative_intensity": 45, "raman_active": false, "kinetic_energy": "O 66%, Mg 34%", "motion": "stretches Mg–O"}, {"frequency_cm-1": 305, "symmetry": "Ag", "relative_intensity": null, "raman_active": true, "kinetic_energy": "O 81%, Mg 19%", "motion": "stretches Mg–O"}, {"frequency_cm-1": 306, "symmetry": "Au (∥ b)", "relative_intensity": 71, "raman_active": false, "kinetic_energy": "Mg 67%, O 33%", "motion": "stretches Mg–O"}, {"frequency_cm-1": 311, "symmetry": "Bg", "relative_intensity": null, "raman_active": true, "kinetic_energy": "O 90%", "motion": "stretches Mg–O"}, {"frequency_cm-1": 317, "symmetry": "Bu (⊥ b)", "relative_intensity": 100, "raman_active": false, "kinetic_energy": "Mg 57%, O 41%", "motion": "stretches Mg–O"}, {"frequency_cm-1": 330, "symmetry": "Bu (⊥ b)", "relative_intensity": 33, "raman_active": false, "kinetic_energy": "Mg 86%"}, {"frequency_cm-1": 336, "symmetry": "Ag", "relative_intensity": null, "raman_active": true, "kinetic_energy": "Mg 80%, O 20%"}, {"frequency_cm-1": 337, "symmetry": "Bg", "relative_intensity": null, "raman_active": true, "kinetic_energy": "Mg 94%"}, {"frequency_cm-1": 359, "symmetry": "Au (∥ b)", "relative_intensity": 1, "raman_active": false, "kinetic_energy": "O 62%, Mg 35%"}, {"frequency_cm-1": 365, "symmetry": "Bu (⊥ b)", "relative_intensity": 41, "raman_active": false, "kinetic_energy": "O 73%, Mg 26%"}, {"frequency_cm-1": 377, "symmetry": "Au (∥ b)", "relative_intensity": 64, "raman_active": false, "kinetic_energy": "O 54%, Mg 46%", "motion": "stretches Mg–O"}, {"frequency_cm-1": 382, "symmetry": "Bg", "relative_intensity": null, "raman_active": true, "kinetic_energy": "O 63%, Mg 37%", "motion": "stretches Mg–O"}, {"frequency_cm-1": 400, "symmetry": "Bu (⊥ b)", "relative_intensity": 17, "raman_active": false, "kinetic_energy": "Mg 74%, O 23%"}, {"frequency_cm-1": 400, "symmetry": "Ag", "relative_intensity": null, "raman_active": true, "kinetic_energy": "Mg 68%, O 32%"}, {"frequency_cm-1": 412, "symmetry": "Ag", "relative_intensity": null, "raman_active": true, "kinetic_energy": "O 69%, Mg 31%"}, {"frequency_cm-1": 423, "symmetry": "Bg", "relative_intensity": null, "raman_active": true, "kinetic_energy": "Mg 62%, O 38%"}, {"frequency_cm-1": 451, "symmetry": "Bg", "relative_intensity": null, "raman_active": true, "kinetic_energy": "O 97%"}, {"frequency_cm-1": 479, "symmetry": "Ag", "relative_intensity": null, "raman_active": true, "kinetic_energy": "O 100%", "motion": "stretches Mg–O"}, {"frequency_cm-1": 479, "symmetry": "Bg", "relative_intensity": null, "raman_active": true, "kinetic_energy": "O 95%"}, {"frequency_cm-1": 486, "symmetry": "Bu (⊥ b)", "relative_intensity": 32, "raman_active": false, "kinetic_energy": "O 90%"}, {"frequency_cm-1": 487, "symmetry": "Au (∥ b)", "relative_intensity": 3, "raman_active": false, "kinetic_energy": "O 96%"}, {"frequency_cm-1": 492, "symmetry": "Bu (⊥ b)", "relative_intensity": 12, "raman_active": false, "kinetic_energy": "Mg 86%"}, {"frequency_cm-1": 501, "symmetry": "Ag", "relative_intensity": null, "raman_active": true, "kinetic_energy": "O 98%"}, {"frequency_cm-1": 529, "symmetry": "Bu (⊥ b)", "relative_intensity": 33, "raman_active": false, "kinetic_energy": "O 79%, Mg 20%", "motion": "stretches Mg–O"}, {"frequency_cm-1": 539, "symmetry": "Au (∥ b)", "relative_intensity": 20, "raman_active": false, "kinetic_energy": "O 96%"}, {"frequency_cm-1": 589, "symmetry": "Ag", "relative_intensity": null, "raman_active": true, "kinetic_energy": "O 99%"}]}, "ground_state": {"method": "r²SCAN", "program": "dft", "energy_above_hull_meV_per_atom": 55, "magnetic_order": "none"}, "notes_on_the_results": {"notes": ["The Born charges, as means over directions and each element's atoms, are 2.04 for Mg, 2.19 for Cd and −2.07 for O."]}, "run_times": {"this_property": ["r²SCAN DFPT Γ-point phonons, permittivity and Born charges with their ground state (12 atoms, 100 k-points, further k-points of its own for the field's response): 24 s on 16 vCPUs (AMD EPYC)."]}}